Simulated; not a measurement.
{"property": "capture of carriers at a defect's level", "host": "germanium", "formula": "Ge", "space_group": "Fd-3m", "defect": "C on a site of Ge next to P on a site of Ge", "symbol": "C_Ge–P_Ge", "level": "(+1/0)", "series": ["Capture at the levels of C_Ge–P_Ge in germanium", "Capture at the (+1/0) level of C_Ge in germanium, alone and with a neighbouring defect", "Capture at the (+1/0) level of P_Ge in germanium, alone and with a neighbouring defect"], "method": "Every value is calculated by DFT, and not measured, in our plane-wave PAW DFT code. Each is under its method's name: the screened hybrid HSE06; DD-r²SCAN, which is r²SCAN with a share of 1/ε∞ = 0.065 of unscreened exact exchange; the middle-range hybrid HISS; or plain r²SCAN, whose gap is too narrow. The cell has 216 sites, on the measured lattice (at 298 K, doi:10.1107/S0021889875010965), with a shifted 2×2×2 k-mesh and smooth cutoffs centred on 390 eV (HSE06, DD-r²SCAN, HISS and r²SCAN). The defect's runs and the band edges take large frozen cores for Ge. Each charge's start came from a search of many sites, shapes and spins in r²SCAN and HSE06, on an earlier build. HSE06 relaxed those starts. To find two states that a downhill path joins, one charge's structure is then given the other charge and relaxed. Each method relaxed both states at those spins, and followed each along the line through the minima, with closed shells kept unpolarised. Lower electronic states were searched for at both minima's structures, and not at the other points. The points take a looser SCF tolerance than the default, which moved a test's energy by under 0.2 meV. Where the carrier leaves its orbital on the defect, the difference of the two curves is extended as a straight line. Levels have Kumagai and Oba's correction (Phys. Rev. B 89, 195205), and count from that method's own band edges. Cross-sections follow Alkauskas, Yan and Van de Walle (Phys. Rev. B 90, 075202), on each method's anharmonic curves. All take HSE06's electron–phonon coupling with the bands within 26 meV of the edge, uncorrected for the cell's charge, and a point charge's Sommerfeld factor at HSE06's harmonic mean mass. That analysis is by our own code. There is no spin–orbit coupling, dispersion term, vibrational entropy or narrowing of the gap by vibrations.", "lab_check": {"result": "This kind missed most of the marks that were set before it was compared with measurements. Only its levels passed. The figures are HSE06's, mostly for Si, Ge and GaN, and no gate oxide or silicon nitride was checked.", "levels": "Passed in HSE06 and DD-r²SCAN, and missed in the other two. 55 of 57 were found, and missed by 0.13 eV on average (10% of the gap), and by up to 0.67. DD-r²SCAN's missed by 0.13, HISS's by 0.18 and r²SCAN's by 0.28. Differences within a host missed by 0.14 eV, which is 90% of their mean size, though those over 0.2 eV had the right sign in 93% of pairs. The only three in oxides (Ga₂O₃ and ZnO) were all about 0.4 eV too shallow (34 to 71% of their depth). HSE06's gaps of GaN and AlN are 8% too narrow, and the other hybrids' 5 to 16% too wide. Oxides' gaps may be further off.", "relaxation_energies": "Missed. 20 were too large by 0.17 eV on average (53% of the measured mean), as an offset and not a factor, and the other hybrids' were larger still. In GaN about 0.07 eV of that comes from how the measured ones are defined. Changes within a host were good to 28%, and those over 0.1 eV had the right sign in 96% of pairs. Ten phonon energies were 37% too low, largely as they leave out the ions beyond the cell.", "light": "Missed. All 16 energies were too low, by 0.45 eV on average (17%; DD-r²SCAN's missed by 12% and HISS's by 11%) and by up to 1.3 in ZnO, though changes over 0.2 eV within a host all had the right sign. Ten widths in GaN were within 11% on average, but their order was unreliable.", "cross_sections": "Missed badly. 30 of 44 got a value. The 16 that release under three times their relaxation energy were off by a median factor of 10, and by up to 10⁵. The other 14 were off by a median factor of about 6,000, and by up to 10¹⁰ or more, nearly all too low, as were all 7 at attractive centres.", "barriers": "Missed. The cross-sections' own had a value for only 11, which missed by 0.02 eV on average, or as much as their size. Of the 16 classical barriers on the curves, 8 were under 0.1 eV, and the rest were 0.12 to 2.3 eV. So a high barrier or a small cross-section here doesn't show that the real capture is slow."}, "known_error": "A random sample, of 69 levels of 25 defects, was repeated in HSE06 in a cell about twice as large, at one k-point. In gaps over 2 eV the levels moved by 0.3% of the gap on average, the relaxation energies by 1.5% of their mean and the barriers by 5% of theirs. In narrower gaps those were 1.3%, 7% and 27%, the last mostly in a few cases. Cross-sections typically moved under twofold, but at worst by over 10⁵ (in Ge). By the later, fuller set of those repeats, about one in nine distances between the minima, and one in seven Huang–Rhys factors, moved by 10% or more. Searching 26 crossings in all coordinates changed their barriers by about 20% of their mean, and lowered 5 by over 0.1 eV. In a small cell, VASP's HSE06 repeated 172 sums of the two relaxation energies to 0.3% of their mean in the wider gaps, and to 0.5% in the narrower. In one more it ended in another electronic state, and was 55% higher. A barrier that rests on an extended curve is rough. Searching 61 defects again, with three times the random moves, found a lower state at 7 of their 183 stable charges (4%).", "definitions": "Q is the mass-weighted distance along the straight line from the higher charge's minimum (x = 0) to the lower's (x = 1). A charge's relaxation energy is its energy at the other's structure above its own minimum. Its phonon energy is from the cell's curvature along Q about that minimum, and its Huang–Rhys factor counts the phonons in its relaxation. A barrier on the curves is the least classical energy at which the two states meet, with the carrier at its band's edge. Tunnelling or a crossing off the line can make a real activation energy far lower, and a repulsive centre's field adds to it. Marcus's is (released − λ)²/4λ, for the mean relaxation energy λ, where the two are within twofold. A capture is inverted if it releases more than the final charge's relaxation energy. Light's energies are vertical ones, between the level and that band's edge. They're given where they lie in the gap and both charges keep the carrier on the defect, and don't show that it glows. A width is at half height, for a Gaussian. It takes one vibration along the line for all those in the cell, and so is narrower than they would give wherever soft and stiff ones both take part. A cross-section is for direct capture by many phonons alone, into one final structure, and is the coefficient over √(3kT/m), with the density-of-states mass. It leaves out capture through excited or hydrogen-like states, other vibrations, Auger capture and light, so a real one can be far larger. The carrier is taken to be in its band, though many oxides trap holes by themselves. A host's atom between the sites, with an empty site beside it, has sometimes just swung aside by about 1 Å, with its bonds whole. A small v is a vacancy.", "notes_with_values_in_HSE06_unless_they_name_another_method": ["Some of these results are doubtful; see the notes after them."], "band_gap_eV": {"HSE06": 0.79, "DD-r²SCAN": 0.7, "HISS": 1.06, "r²SCAN": 0.45}, "level_above_valence_band_eV": {"HSE06": 0.45, "DD-r²SCAN": 0.27, "HISS": 0.42, "r²SCAN": 0.19}, "distance_between_the_minima_u½Å": {"HSE06": 6.55, "DD-r²SCAN": 6.54, "HISS": 6.76, "r²SCAN": 6.46}, "longest_move_of_an_atom_Å": {"HSE06": 0.72, "DD-r²SCAN": 0.73, "HISS": 0.75, "r²SCAN": 0.72}, "states": [{"charge": 1, "net_spin_μB": 0, "structure_in_HSE06": "One C lies on a 4-fold site of Ge, with 1 P at 1.94 Å and 3 Ge at 2.13 Å. One P lies 0.38 Å from a 4-fold site of Ge, with 1 C at 1.94 Å and 3 Ge at 2.48 Å. Those two atoms are 1.94 Å apart.", "relaxation_energy_eV": {"HSE06": 0.83, "DD-r²SCAN": 0.66, "HISS": 0.91, "r²SCAN": 0.56}, "phonon_energy_meV": {"HSE06": 34, "DD-r²SCAN": 33, "HISS": 35, "r²SCAN": 32}, "Huang_Rhys_factor": {"HSE06": 25.0, "DD-r²SCAN": 20.0, "HISS": 26.0, "r²SCAN": 17.0}}, {"charge": 0, "net_spin_μB": 1, "structure_in_HSE06": "One C lies 0.59 Å from a 4-fold site of Ge, with 3 Ge at 1.99 Å. One P lies on a 4-fold site of Ge, with 3 Ge at 2.37 Å and 1 C at 3.02 Å. Those two atoms are 3.02 Å apart.", "relaxation_is_a_rough_one_from_an_extended_curve_in": "HSE06, DD-r²SCAN, HISS and r²SCAN", "relaxation_energy_eV": {"HSE06": 0.57, "DD-r²SCAN": 0.5, "HISS": 0.83, "r²SCAN": 0.46}, "phonon_energy_meV": {"HSE06": 14, "DD-r²SCAN": 15, "HISS": 17, "r²SCAN": 14}, "Huang_Rhys_factor": {"HSE06": 40.0, "DD-r²SCAN": 33.0, "HISS": 50.0, "r²SCAN": 32.0}}], "electron_capture": {"reaction": "C_Ge–P_Ge(+1) + e⁻ → C_Ge–P_Ge(0)", "centre": "attractive", "energy_released_eV": {"HSE06": 0.34, "DD-r²SCAN": 0.43, "HISS": 0.64, "r²SCAN": 0.26}, "barrier_rests_on_an_extended_curve_in": "HSE06, DD-r²SCAN, HISS and r²SCAN", "barrier_on_the_curves_eV": {"HSE06": 0.07, "DD-r²SCAN": 0.01, "HISS": 0.04, "r²SCAN": 0.08}, "Marcus's_barrier_eV": {"HSE06": 0.05, "DD-r²SCAN": 0.01, "HISS": 0.01, "r²SCAN": 0.03}, "no_cross_section": "No usable electron–phonon coupling was obtained."}, "hole_capture": {"reaction": "C_Ge–P_Ge(0) + h⁺ → C_Ge–P_Ge(+1)", "centre": "neutral", "energy_released_eV": {"HSE06": 0.45, "DD-r²SCAN": 0.27, "HISS": 0.42, "r²SCAN": 0.19}, "barrier_on_the_curves_eV": {"HSE06": 0.14, "DD-r²SCAN": 0.19, "HISS": 0.22, "r²SCAN": 0.2}, "Marcus's_barrier_eV": {"HSE06": 0.02, "DD-r²SCAN": 0.04, "HISS": 0.06, "r²SCAN": 0.05}, "doubts_on_the_cross_section": "The coupling along the line is very weak, as it is where symmetry forbids it, so other vibrations, or a band just past the edge, may carry the capture.", "direct_multiphonon_cross_section_at_300_K_cm²": {"HSE06": 5.3e-19, "DD-r²SCAN": 1.1e-19, "HISS": 2.4e-20, "r²SCAN": 1.1e-19}, "its_range_among_the_hybrids_in_decades": 1.3, "in_HSE06": {"coupling_eV_per_u½Å": 0.0016, "coupling_taken_at": "C_Ge–P_Ge(0)", "Sommerfeld_factor_at_300_K": 1.0, "coefficient_at_300_K_cm³_per_s": 9.9e-12, "cross_section_cm²": {"150 K": 6.9e-21, "450 K": 2e-18}, "its_activation_energy_near_300_K_eV": 0.11}}, "agreement_between_methods": {"the_level_lies": {"in the gap's upper half": "HSE06", "in the gap's lower half": "DD-r²SCAN, HISS and r²SCAN"}, "the_lower_barrier_on_the_curves_is": {"the electron's": "HSE06, DD-r²SCAN, HISS and r²SCAN"}, "the_electron's_capture_is": {"not inverted": "HSE06, DD-r²SCAN, HISS and r²SCAN"}, "the_hole's_capture_is": {"not inverted": "HSE06, DD-r²SCAN, HISS and r²SCAN"}, "range_of_λ_among_the_hybrids_as_percent_of_its_mean": 41}, "atoms_in_HSE06": {"orbital_that_takes_the_carrier": "By Löwdin's projections at x = 0.43 and one k-point, which can make like atoms differ, it has 31% on C1 (mostly p) and 20% on P1 (mostly p), and 9% on the half of the atoms that is furthest from the defect.", "bonds_and_near_distances_that_change_most_Å_from_+1_to_0": ["C1–P1 1.936 → 3.016", "Ge2–C1 2.135 → 1.994", "Ge1–C1 2.135 → 1.994", "Ge3–C1 2.135 → 1.994", "Ge6–P1 2.479 → 2.367", "Ge5–P1 2.479 → 2.367"], "columns": "atom | place at x = 0, in Å from the defect's middle | move to x = 1, in Å | moments at x = 0 and 1, in μB", "nearest_atoms": ["C1 | -0.56 0.56 -0.56 | -0.42 0.42 -0.42 | 0.00 0.54", "P1 | 0.56 -0.56 0.56 | 0.21 -0.21 0.21 | 0.00 0.07", "Ge1 | -1.82 1.82 0.61 | -0.10 0.10 -0.11 | 0.00 0.03", "Ge2 | -1.82 -0.61 -1.82 | -0.10 0.11 -0.10 | 0.00 0.03", "Ge3 | 0.61 1.82 -1.82 | -0.11 0.10 -0.10 | 0.00 0.03", "Ge4 | -0.64 -2.09 2.09 | 0.13 -0.08 0.08 | 0.00 0.01", "Ge5 | 2.09 0.64 2.09 | 0.09 -0.13 0.09 | 0.00 0.01", "Ge6 | 2.09 -2.09 -0.64 | 0.09 -0.09 0.13 | 0.00 0.01"]}, "curves_in_HSE06": {"columns": "x | Q in u½Å | the cell's energy in eV above its own minimum, of C_Ge–P_Ge(+1) | of C_Ge–P_Ge(0). Brackets mark a point that the curve leaves out, as one charge's electrons are changing their state there or before it, and a dash one that wasn't obtained.", "points": ["-0.45 | -2.93 | 2.686 | (2.826)", "-0.36 | -2.39 | 1.468 | (1.637)", "-0.27 | -1.75 | 0.629 | (0.818)", "-0.21 | -1.35 | 0.329 | (0.524)", "0.00 | 0.00 | 0.000 | (0.195)", "0.14 | 0.94 | 0.077 | (0.244)", "0.29 | 1.87 | 0.235 | (0.298)", "0.43 | 2.81 | 0.410 | 0.247", "0.57 | 3.74 | 0.565 | 0.161", "0.71 | 4.68 | 0.686 | 0.078", "0.86 | 5.61 | 0.768 | 0.021", "1.00 | 6.55 | 0.827 | 0.000", "1.38 | 9.00 | 1.046 | 0.159", "1.72 | 11.28 | (1.467) | 0.611", "2.08 | 13.62 | – | 1.410", "2.45 | 16.04 | – | 2.544"]}, "host_crystal": {"primitive_cell_Å": ["0.0000 2.8289 -2.8289", "-2.8285 -2.8288 0.0000", "0.0000 2.8289 2.8289"], "supercell_matrix": [[3, 6, 3], [3, 0, 3], [3, 0, -3]], "nearest_image_Å": 17, "means_over_directions_in_HSE06": {"optical_permittivity": 15.36, "static_permittivity": 15.4}, "masses_of_one_band_and_valley_in_HSE06": {"electron": {"density_of_states": 0.21, "harmonic_mean": 0.12}, "hole": {"density_of_states": 0.39, "harmonic_mean": 0.077}}}, "notes_on_the_results": {"notes_with_values_in_HSE06_unless_they_name_another_method": ["At the other charge's structure C_Ge–P_Ge(+1) has a lower electronic state than the one whose values are given: by 0.15 eV in HSE06 (net spin 0.5 μB), 0.18 eV in DD-r²SCAN (net spin 0.5 μB), 0.26 eV in HISS (net spin 0.5 μB) and 0.14 eV in r²SCAN (net spin 0.5 μB).", "In the search for starts this pair at +1 and 0 lay above its separated parts at every Fermi level, so there it isn't bound, and would last only while they can't move.", "In HSE06 the curves leave out one or more points at or between the minima, from where the energy or slope breaks from their trend, so barriers beyond that are less sure.", "In HSE06, DD-r²SCAN, HISS and r²SCAN an atom moves by over 0.6 Å, so one straight vibration describes the change only roughly."]}, "run_times": ["HSE06 relaxation and search for lower electronic states in our DFT code, 3 runs (216 atoms): 34 to 45 s each on one H100.", "HSE06 in our DFT code: both charges' relaxations, the points of both curves, and the searches for lower electronic states (216 atoms): 553 s on one H100.", "HSE06 relaxation of the perfect supercell, and band edges in the primitive cell, in our DFT code (216 atoms): 19 s on one H200.", "HSE06 electron–phonon couplings with the band edges in our DFT code (216 atoms): 217 s on one H100.", "DD-r²SCAN in our DFT code: both charges' relaxations, the points of both curves, and the searches for lower electronic states (216 atoms): 681 s on one H100.", "DD-r²SCAN relaxation of the perfect supercell, and band edges in the primitive cell, in our DFT code (216 atoms): 21 s on one H200.", "HISS in our DFT code: both charges' relaxations, the points of both curves, and the searches for lower electronic states (216 atoms): 598 s on one H100.", "HISS relaxation of the perfect supercell, and band edges in the primitive cell, in our DFT code (216 atoms): 32 s on one H200.", "r²SCAN in our DFT code: both charges' relaxations, the points of both curves, and the searches for lower electronic states (216 atoms): 4,676 s on 32 vCPUs (AMD EPYC 9755).", "r²SCAN relaxation of the perfect supercell, and band edges in the primitive cell, in our DFT code (216 atoms): 46 s on 32 vCPUs (AMD EPYC)."]}